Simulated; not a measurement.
{"formula": "ScPSe2S2", "space_group": "P-1", "property": "surface energy and band edges", "of": {"face": "(0 1 0)", "termination": "Se, with S at 1.33 Å beneath it as cut"}, "method": {"name": "r²SCAN+rVV10 on a slab, with HSE06 for the band edges that are marked so", "program": "dft", "known_error": "In our tests on ten faces, ionisation energies were on average 0.4 eV off in HSE06 and 0.8 in r²SCAN, and up to 1.1 and 1.7 too low (MgO), and seven faces' affinities 0.3 and 0.4 eV off on average, and up to 0.9 and 1.2; the surface energy is untested."}, "notes": ["Layers, chains or molecules can stay where the learned potential left them, with forces under the limit, so the outer atoms' moves are unsure.", "The cut breaks 4.6 Sc–Se (2.91 Å) bonds per nm², for the two new faces together.", "The slab is bare and stoichiometric. A learned potential (PET-OMat) chose its cut and starting positions, from which r²SCAN+rVV10 relaxed it, with its middle held. A reconstruction may have been missed.", "The remaining notes are on the crystal's structure and ground state.", "The gap in r²SCAN+rVV10 is typically 20 to 30% too narrow, by our tests."], "caution": "The crystal's structure or ground state is in some doubt; see the notes after the results.", "values": {"surface_energy_J_per_m2": 0.17, "ionisation_energy_eV": 6.52, "electron_affinity_eV": 4.9, "ionisation_energy_hse06_eV": 6.86, "electron_affinity_hse06_eV": 4.61, "gap_at_face_eV": 1.62, "tensile_surface_stress_averaged_over_directions_N_per_m": 0.3, "outer_atoms_move_out_from_slab_middle_A": {"Se": 0.06}}, "structure": {"cell": {"a": 6.4, "b": 6.719, "c": 6.862, "alpha": 83.04, "beta": 89.08, "gamma": 79.59}, "sites": [["Sc", "2i", 0.2113, 0.187, 0.0672], ["P", "2i", 0.317, 0.7793, 0.81], ["Se", "2i", 0.0702, 0.0563, 0.736], ["Se", "2i", 0.1186, 0.5475, 0.7796], ["S", "2i", 0.4111, 0.7853, 0.0946], ["S", "2i", 0.422, 0.2499, 0.3587]], "relaxed_in": "r²SCAN+rVV10", "starting_structure": "a calculated one from the Open Quantum Materials Database", "slab": {"atoms": 36, "thickness_A": 19.7, "surface_cell": {"a": 6.4, "b": 6.86, "gamma": 90.9}}}, "ground_state": {"method": "r²SCAN+rVV10", "program": "dft", "energy_above_hull_meV_per_atom": 10, "magnetic_order": "none"}, "notes_on_the_results": {"notes": ["The remaining notes are on the crystal's structure and ground state.", "Another structure of this formula, one from OQMD in space group P-1 too but with its atoms arranged differently, lies 6 meV per atom below the crystal."]}, "run_times": {"this_property": ["The learned potential PET-OMat, first guess at the structure, which DFT may not use (12 atoms): 14 s on 4 vCPUs (AMD EPYC).", "The learned potential PET-OMat, screening and relaxations of candidate slabs, 3 runs (at most 128 atoms): from 42 s (1 face) to 4.5 min (15 faces) on 16 vCPUs, summing to 6.5 min.", "r²SCAN+rVV10 relaxation in a fixed cell, 6 runs (cell with vacuum): from 18 s (24 atoms, 9 k-points, 6 steps) to 31 s (48 atoms, 6 k-points, 4 steps) on 16 vCPUs (AMD EPYC), summing to 2.2 min.", "r²SCAN+rVV10 single point, 8 runs: from 5 s (12 atoms, 60 k-points) to 46 s (36 atoms, 12 k-points, cell with vacuum) on 16 vCPUs (AMD EPYC), summing to 2.4 min.", "r²SCAN+rVV10 single point, 4 runs: from 11 s (12 atoms, 48 k-points) to 16 s (24 atoms, 4 k-points, cell with vacuum) on 4 vCPUs (AMD EPYC), summing to 54 s.", "r²SCAN+rVV10 single point with band energies, 3 runs (12 k-points, cell with vacuum): from 30 s (36 atoms, bands at 20 k-points) to 62 s (48 atoms, bands at 17 k-points) on 16 vCPUs (AMD EPYC), summing to 2.1 min.", "r²SCAN+rVV10 single point with band energies, 2 runs (12 atoms, bands at 1 k-point): 7 s (24 k-points) and 9 s (36 k-points) on 4 vCPUs (AMD EPYC).", "HSE06 single point with band energies (12 atoms, 36 k-points, bands at 1 k-point): 20 s on 16 vCPUs (AMD EPYC).", "HSE06 single point, 3 runs (4 k-points, cell with vacuum): from 23 s (24 atoms) to 40 s (36 atoms) on 16 vCPUs (AMD EPYC), summing to 88 s.", "Together these used 4.1 vCPU-hours.", "These runs were for 3 cuts of its faces together."]}}